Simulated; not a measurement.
{"title": "Sb(CH₃)₃(g) → Sb(CH₃)₂* + CH₃*, at a threefold atom at the trench's edge and the dimer atom that it bears (bare In and bare As) on InAs(001)-β2(2×4)", "sort": "dissociative adsorption", "process": "epitaxy on InAs from the vapour, or its doping, pretreatment or contamination", "equation": "Sb(CH₃)₃(g) → Sb(CH₃)₂* + CH₃*", "surface": "InAs(001)-β2(2×4): two As dimers on top and one in a trench. It is clean. The site is a threefold atom at the trench's edge and the dimer atom that it bears (In and As), which are bare. In the equation, * marks a group on the surface.", "molecules": ["trimethylantimony"], "series": [{"series": "dissociative adsorption, as the crystal changes (reaction: Sb(CH₃)₃(g) → Sb(CH₃)₂* + CH₃*; face: (001)-β2(2×4); cover of the other sites: none; site: a threefold atom at the trench's edge and the dimer atom that it bears)", "what_changes": "the crystal", "here": "InAs, at a threefold atom at the trench's edge and the dimer atom that it bears (bare In and bare As)"}, {"series": "dissociative adsorption, as the reaction changes (crystal: InAs; face: (001)-β2(2×4); cover of the other sites: none; at a threefold atom at the trench's edge and the dimer atom that it bears (bare In and bare As))", "what_changes": "the reaction", "here": "Sb(CH₃)₃(g) → Sb(CH₃)₂* + CH₃*"}, {"series": "dissociative adsorption, as the site changes (reaction: Sb(CH₃)₃(g) → Sb(CH₃)₂* + CH₃*; crystal: InAs; face: (001)-β2(2×4); cover of the other sites: none)", "what_changes": "the site", "here": "at a threefold atom at the trench's edge and the dimer atom that it bears (bare In and bare As)"}], "method": {"slab": "The slab has 7 atomic layers, and was built at the bulk's r²SCAN+rVV10 lattice constants. Its lowest two layers are held, as is the underside's ending of H on three dangling bonds in four. The top's reconstruction and cover were chosen, and weren't tested against others. For this record DFT relaxed all but the 56 held atoms of the slab's 124 (In₄₄As₅₆H₂₄), in a periodic cell of 17.20 by 17.20 Å at 90° (2.96 nm²) that is 25 Å high.", "dft": "Plane-wave PAW DFT in our DFT code, with a cutoff of 510 eV (around which the plane waves fade out), the single k-point (0.25, 0.25), Gaussian smearing of 0.02 eV and a dipole correction. Each gas is one molecule in a box, at the same cutoff. Structures were converged on r²SCAN+rVV10's own forces, to 0.03 eV/Å unless a doubt says otherwise, by our optimiser, in which a learned potential only chooses the next point. Each energy is then a single point with a search for lower electronic states, magnetic ones included. The values in HSE06-D3(BJ), rev-vdW-DF2 and RPBE are such single points on r²SCAN+rVV10's structures, and not those methods' own minima or saddles. RPBE has no dispersion term, so can put a state that dispersion binds, as it does a large adsorbed molecule, far too high.", "search": "Paths were searched with the potential PET-MAD (PET-MAD-S 1.6, learned from r²SCAN without spin), with D3(BJ) added. From 2 choices of reacting atoms it relaxed 165 poses with the bonds half made, tried to climb from 25 of them to saddles, and drove the bonds from 10 other starts, and found 6 paths, repeats included. The choices were of these sorts: Sb(CH₃)₂ goes to the In atom and CH₃ to the As atom; Sb(CH₃)₂ goes to the As atom and CH₃ to the In atom. 2 of the lowest paths were then tried in DFT. The record gives one that runs downhill from the gas if there is one, and otherwise the lowest, preferring those without side reactions. Each saddle has a negative curvature in DFT, and was followed down on both sides. A lower path, or another reaction altogether, may exist. Any barrier between the gas and the path's start wasn't searched for in DFT.", "zero_point_terms": "They are harmonic, from the vibrations of 19 atoms at and around the reacting bonds, with all the others held. Each is for r²SCAN+rVV10's own states, and needn't suit a method whose value is between others.", "warnings": "The optimiser's points go through the program's interface for dynamics, which can warn of a trajectory's energy whenever the search jumps to an unrelated structure. A real change of electronic state at a given structure shows against its single point, and is then listed as a doubt."}, "known_errors": ["This sort of step missed our check against measurements. Against 3 measured activation energies of hydrides' and HCl's sticking on Si(001) and Ge(001), with zero-point terms added and the lowest of our mechanisms for each, r²SCAN+rVV10 was off by 0.33 eV on average (98% of their mean size), and too low in each. On the same structures the error was 0.26 eV (77%) in HSE06-D3(BJ), 0.21 eV (62%) in rev-vdW-DF2, 0.19 eV (57%) in RPBE. An apparent activation energy of sticking is only a rough measure of the saddle's energy from the gas.", "In 94 random steps of this kind, a second search with two to four times the tries found a path more than 0.1 eV lower, or one with no barrier, in 6, where barriers averaged 1.0 eV. Six slower ones hadn't ended, and neither search can find a mechanism that wasn't among its routes.", "On our structures, mostly of non-metals, VASP's single points repeated 133 of r²SCAN+rVV10's barriers to 0.008 eV on average (1% of their mean size), and 159 reaction energies to 0.012 eV (1%). A finer k-mesh moved such values by under 0.01 eV on average (under 1%), and by 0.17 eV at most.", "Energies are electronic ones, extrapolated to no smearing, with no zero-point, thermal or entropy terms and no spin–orbit coupling. They hold for this slab and coverage, and the slab's size wasn't varied for this case."], "doubts": ["Some of these results are doubtful; see the notes after them."], "reacting_bonds": {"site_and_mechanism": "Sb(CH₃)₂ goes to the As atom and CH₃ to the In atom", "bonds_to_form": ["Sb125–As4", "C126–In14"], "bonds_to_break": ["Sb125–C126"]}, "outcome": "Two saddles were found on the path.", "values": [{"quantity": "barrier", "definition": "The energy of saddle 2 less that of the path's start. It's the path's largest rise from a minimum to a later saddle.", "eV": {"r²SCAN+rVV10": 1.75, "HSE06-D3(BJ)": 1.95, "rev-vdW-DF2": 1.57, "RPBE": 1.61}, "agreement": "The slab's 3 methods with dispersion span 0.38 eV, or 22% of r²SCAN+rVV10's value.", "zero_point_term_to_add_eV": {"r²SCAN+rVV10": -0.07}}, {"quantity": "saddle's energy from the gas", "definition": "The energy of saddle 2 less that of the reactants apart. It's negative where the saddle lies below the gas's level.", "eV": {"r²SCAN+rVV10": 0.68, "HSE06-D3(BJ)": 0.56, "rev-vdW-DF2": 0.69, "RPBE": 1.46}, "agreement": "The slab's 3 methods with dispersion agree on the sign, and span 0.13 eV, or 19% of r²SCAN+rVV10's value. RPBE, without dispersion, has the same sign as r²SCAN+rVV10.", "zero_point_term_to_add_eV": {"r²SCAN+rVV10": -0.02}}, {"quantity": "reverse barrier", "definition": "The energy of saddle 1 less that of intermediate 1. It's the largest such rise on the way back from the path's end.", "eV": {"r²SCAN+rVV10": 0.79, "HSE06-D3(BJ)": 0.85, "rev-vdW-DF2": 0.74, "RPBE": 0.91}, "agreement": "The slab's 3 methods with dispersion span 0.11 eV, or 14% of r²SCAN+rVV10's value.", "zero_point_term_to_add_eV": {"r²SCAN+rVV10": -0.01}}, {"quantity": "adsorption energy", "definition": "The energy of the path's start less that of the reactants apart. It's negative where the gas binds, before it reacts. Only places near the reacting sites were searched.", "eV": {"r²SCAN+rVV10": -1.07, "HSE06-D3(BJ)": -1.39, "rev-vdW-DF2": -0.87, "RPBE": -0.16}, "agreement": "The slab's 3 methods with dispersion agree on the sign, and span 0.52 eV, or 49% of r²SCAN+rVV10's value. RPBE, without dispersion, has the same sign as r²SCAN+rVV10.", "zero_point_term_to_add_eV": {"r²SCAN+rVV10": 0.05}}, {"quantity": "reaction energy", "definition": "The energy of the path's end less that of the reactants apart. It's negative where the step releases energy. The product is the minimum in which this path ends, and may not be the lowest.", "eV": {"r²SCAN+rVV10": 0.13, "HSE06-D3(BJ)": -0.03, "rev-vdW-DF2": 0.23, "RPBE": 0.89}, "agreement": "The slab's 3 methods with dispersion lie on both sides of zero, and span 0.26 eV, or 200% of r²SCAN+rVV10's value. RPBE, without dispersion, has the same sign as r²SCAN+rVV10.", "zero_point_term_to_add_eV": {"r²SCAN+rVV10": 0.01}}, {"quantity": "reaction energy to the lowest product found", "definition": "The same equation's energy, to the lowest product of a separate search over sites and conformers, which a learned potential proposed and DFT relaxed. No path to that product was calculated. This case's series take this value. Its route or site, before it relaxed: Sb(CH₃)₂ goes to the In atom and CH₃ to the As atom. In it As4 is bonded to C126, As6, In14 and In13; In14 is bonded to As31, As27, As4 and Sb125; Sb125 is bonded to C130, C134 and In14; C126 is bonded to H127, H128, H129 and As4.", "eV": {"r²SCAN+rVV10": -1.14, "HSE06-D3(BJ)": -1.5, "rev-vdW-DF2": -0.94, "RPBE": -0.15}, "agreement": "The slab's 3 methods with dispersion agree on the sign, and span 0.56 eV, or 49% of r²SCAN+rVV10's value. RPBE, without dispersion, has the same sign as r²SCAN+rVV10."}], "rate_constants": {"about": "log₁₀ of rates in s⁻¹ over one saddle at one site, by harmonic transition-state theory. Each takes its method's energies, and r²SCAN+rVV10's quantum vibrations of the atoms that the zero-point terms cover, with those under 50 cm⁻¹ raised to that. The spread is that of the methods with dispersion. It isn't the whole error, since tunnelling, other paths, anharmonic motion and the other atoms' entropy are left out. None is given where a barrier is too low for the theory, or from a molecule that the method binds by under 3kT. They haven't been checked against measurements, and aren't rates of growth or etching.", "tables": [{"of": "From the gas over saddle 2. It's for a free site and an ideal gas at 1 Torr, and holds while adsorbed molecules mostly desorb again. None is given where they would mostly fill the site.", "rates": [{"celsius": 400, "log10_per_second": {"r²SCAN+rVV10": -4.2, "HSE06-D3(BJ)": -3.3, "rev-vdW-DF2": -4.3, "RPBE": -10.0}, "spread_in_decades": 1.0}, {"celsius": 550, "log10_per_second": {"r²SCAN+rVV10": -3.1, "HSE06-D3(BJ)": -2.4, "rev-vdW-DF2": -3.2, "RPBE": -7.9}, "spread_in_decades": 0.8}, {"celsius": 700, "log10_per_second": {"r²SCAN+rVV10": -2.4, "HSE06-D3(BJ)": -1.7, "rev-vdW-DF2": -2.4, "RPBE": -6.4}, "spread_in_decades": 0.7}]}, {"of": "From the path's start over saddle 2. The molecule can desorb instead, so this doesn't rank gases by how readily they react.", "rates": [{"celsius": 400, "log10_per_second": {"r²SCAN+rVV10": 0.4, "HSE06-D3(BJ)": -1.1, "rev-vdW-DF2": 1.8, "RPBE": null}, "spread_in_decades": 2.9}, {"celsius": 550, "log10_per_second": {"r²SCAN+rVV10": 2.7, "HSE06-D3(BJ)": 1.6, "rev-vdW-DF2": 3.9, "RPBE": null}, "spread_in_decades": 2.3}, {"celsius": 700, "log10_per_second": {"r²SCAN+rVV10": 4.4, "HSE06-D3(BJ)": 3.4, "rev-vdW-DF2": 5.3, "RPBE": null}, "spread_in_decades": 1.9}]}, {"of": "Backwards from intermediate 1 over saddle 1.", "rates": [{"celsius": 400, "log10_per_second": {"r²SCAN+rVV10": 6.3, "HSE06-D3(BJ)": 5.9, "rev-vdW-DF2": 6.7, "RPBE": 5.5}, "spread_in_decades": 0.8}, {"celsius": 550, "log10_per_second": {"r²SCAN+rVV10": 7.4, "HSE06-D3(BJ)": 7.0, "rev-vdW-DF2": 7.7, "RPBE": 6.7}, "spread_in_decades": 0.7}, {"celsius": 700, "log10_per_second": {"r²SCAN+rVV10": 8.2, "HSE06-D3(BJ)": 7.8, "rev-vdW-DF2": 8.4, "RPBE": 7.6}, "spread_in_decades": 0.6}]}]}, "notes": ["Where two minima follow each other on the path, the saddle between them wasn't located. They can differ in conformation or in bonding.", "The first search's path had its top at +0.68 eV from the reactants apart in r²SCAN+rVV10, and a saddle at which none of the step's bonds was clearly changing. So the search was repeated from another seed. That gave a path whose saddles and end reach +0.71 eV, and whose last energy, with any further reactions, is +0.13 eV. It was less sound or not clearly better, so this record gives the first. The first's last energy is +0.13 eV."], "states": {"about": "All of these are r²SCAN+rVV10's, unless a key names another method. An atom's number is its place in the cell, and a bonded neighbour is any atom within about 1.3 times the sum of the covalent radii, which at a saddle can be a mere contact. Energies count from the surface before the step, with any arriving gas far away. An imaginary wavenumber is from DFT's curvature along a direction that the optimiser's model gave, so its size is a lower limit. Bader's charges are left out where their basins were doubtful, and on a slab with covalent bonds between like atoms, where their signs can mislead. Löwdin's are on another scale, and are too positive by the electrons that their orbitals miss, as their mean shows. A slab's gap and edges are those of the whole thin slab at its k-points, surface states and underside included, so they aren't the material's own. Those points omit Γ, so they can overstate even the slab's gap, and serve only to compare states. Where a molecule has no bound empty level, its LUMO is a state of its box. The dipole is the whole cell's, and is positive where its positive end is on top.", "in_order": [{"state": "the surface before the step", "is": "a minimum", "bonded_neighbours_Å": {"As4": "As6 2.48, In14 2.59, In13 2.71", "In14": "As4 2.59, As31 2.61, As27 2.65"}, "loewdin_charges_e": {"As4": -0.12, "In14": 0.36, "mean of all atoms": 0.03}, "gap_eV": {"r²SCAN+rVV10": 1.1, "HSE06-D3(BJ)": 1.47}, "band_edges_from_the_vacuum_eV": {"r²SCAN+rVV10": {"highest_filled": -5.26, "lowest_empty": -4.15}, "HSE06-D3(BJ)": {"highest_filled": -5.45, "lowest_empty": -3.98}}, "dipole_e_Å": -0.65}, {"state": "the arriving gas", "is": "a molecule of SbC₃H₉", "lengths_Å": {"Sb125–C126": 2.16}, "bonded_neighbours_Å": {"Sb125": "C134 2.16, C130 2.16, C126 2.16", "C126": "H129 1.09, H127 1.09, H128 1.09, Sb125 2.16"}, "loewdin_charges_e": {"Sb125": 0.75, "C126": -0.71, "mean of all atoms": 0.03}, "homo_lumo_gap_eV": {"r²SCAN+rVV10": 5.38, "HSE06-D3(BJ)": 5.57}}, {"state": "the path's start", "is": "a minimum", "energy_eV": -1.07, "lengths_Å": {"Sb125–As4": 4.26, "C126–In14": 4.23, "Sb125–C126": 2.14}, "bonded_neighbours_Å": {"As4": "As6 2.48, In14 2.63, In13 2.69", "In14": "As31 2.62, As4 2.63, As27 2.67, Sb125 2.97", "Sb125": "C134 2.14, C126 2.14, C130 2.14, In14 2.97", "C126": "H127 1.09, H128 1.09, H129 1.09, Sb125 2.14"}, "loewdin_charges_e": {"As4": -0.17, "In14": 0.18, "Sb125": 1.01, "C126": -0.71, "mean of all atoms": 0.03}, "gap_eV": {"r²SCAN+rVV10": 1.12, "HSE06-D3(BJ)": 1.49}, "dipole_e_Å": -0.21, "other_bonds_since_the_reactants": "In14–Sb125 formed"}, {"state": "saddle 1", "is": "a saddle", "energy_eV": -0.1, "lengths_Å": {"Sb125–As4": 5.35, "C126–In14": 2.46, "Sb125–C126": 2.57}, "angles_deg": {"C126–Sb125–As4": 44, "Sb125–C126–In14": 83}, "imaginary_wavenumber_per_cm": 153, "bonded_neighbours_Å": {"As4": "As6 2.48, In14 2.64, In13 2.68", "In14": "C126 2.46, As4 2.64, As31 2.67, As27 2.69, Sb125 3.35", "Sb125": "C130 2.16, C134 2.17, C126 2.57, As32 2.93, In14 3.35", "C126": "H129 1.09, H128 1.09, H127 1.10, In14 2.46, Sb125 2.57"}, "loewdin_charges_e": {"As4": -0.17, "In14": 0.37, "Sb125": 0.85, "C126": -0.76, "mean of all atoms": 0.03}, "gap_eV": {"r²SCAN+rVV10": 1.12, "HSE06-D3(BJ)": 1.49}, "dipole_e_Å": -0.47, "other_bonds_since_the_reactants": "As32–Sb125 formed"}, {"state": "intermediate 1", "is": "a minimum", "energy_eV": -0.89, "lengths_Å": {"Sb125–As4": 7.02, "C126–In14": 2.18, "Sb125–C126": 3.82}, "bonded_neighbours_Å": {"As4": "As6 2.48, In14 2.65, In13 2.66", "In14": "C126 2.18, As4 2.65, As31 2.69, As27 2.76", "Sb125": "C134 2.17, C130 2.17, As32 2.63", "C126": "H129 1.09, H128 1.09, H127 1.09, In14 2.18"}, "loewdin_charges_e": {"As4": -0.17, "In14": 0.44, "Sb125": 0.67, "C126": -0.76, "mean of all atoms": 0.03}, "gap_eV": {"r²SCAN+rVV10": 1.12, "HSE06-D3(BJ)": 1.48}, "dipole_e_Å": -0.58, "other_bonds_since_the_reactants": "As32–Sb125 formed"}, {"state": "intermediate 2", "is": "a minimum", "energy_eV": -0.71, "lengths_Å": {"Sb125–As4": 4.06, "C126–In14": 2.18, "Sb125–C126": 6.24}, "other_bonds_since_the_reactants": "As6–Sb125 formed"}, {"state": "saddle 2", "is": "a saddle", "energy_eV": 0.68, "lengths_Å": {"Sb125–As4": 3.24, "C126–In14": 2.21, "Sb125–C126": 3.4}, "angles_deg": {"C126–Sb125–As4": 82, "Sb125–C126–In14": 70}, "imaginary_wavenumber_per_cm": 38, "bonded_neighbours_Å": {"As4": "As6 2.42, In13 2.80, In14 2.86, Sb125 3.24", "In14": "C126 2.21, As31 2.64, As27 2.74, As4 2.86, Sb125 3.36", "Sb125": "C130 2.15, C134 2.17, In17 3.07, In14 3.36, As4 3.24, As6 3.27", "C126": "H128 1.09, H129 1.09, H127 1.09, In14 2.21"}, "loewdin_charges_e": {"As4": -0.17, "In14": 0.4, "Sb125": 0.83, "C126": -0.75, "mean of all atoms": 0.03}, "gap_eV": {"r²SCAN+rVV10": 0.45, "HSE06-D3(BJ)": 0.77}, "dipole_e_Å": -0.11, "other_bonds_since_the_reactants": "As6–Sb125 and In17–Sb125 formed"}, {"state": "the path's end", "is": "a minimum", "energy_eV": 0.13, "lengths_Å": {"Sb125–As4": 2.66, "C126–In14": 2.2, "Sb125–C126": 3.71}, "bonded_neighbours_Å": {"As4": "As6 2.49, Sb125 2.66, In14 2.76", "In14": "C126 2.20, As31 2.63, As4 2.76, As27 2.81", "Sb125": "C130 2.16, C134 2.17, As4 2.66, In17 3.20", "C126": "H128 1.09, H127 1.09, H129 1.09, In14 2.20"}, "loewdin_charges_e": {"As4": -0.18, "In14": 0.38, "Sb125": 0.76, "C126": -0.74, "mean of all atoms": 0.03}, "gap_eV": {"r²SCAN+rVV10": 1.08, "HSE06-D3(BJ)": 1.45}, "dipole_e_Å": -0.22, "other_bonds_since_the_reactants": "In17–Sb125 formed, and As4–In13 parted"}]}, "structures": {"about": "Positions in Å of the reacting groups and the atoms that hold them, with the vacuum along +z. The slab is periodic in its plane, so two bonded atoms may be printed a cell apart. The minima and saddles are r²SCAN+rVV10's.", "the path's start": "As4 8.69 7.33 16.23; As6 8.67 9.81 16.26; In13 6.60 6.70 14.66; In14 10.48 6.63 14.43; In17 10.19 10.58 14.31; As27 10.88 4.29 13.20; As31 10.92 8.61 12.77; As32 15.17 9.52 13.24; Sb125 12.93 6.96 16.07; C126 12.68 6.03 17.99; H127 11.70 6.29 18.38; H128 12.75 4.95 17.87; H129 13.46 6.38 18.66; C130 14.99 6.48 15.73; H131 15.35 7.04 14.87; H132 15.55 6.75 16.62; H133 15.08 5.41 15.53; C134 13.09 9.00 16.70; H135 12.12 9.33 17.07; H136 13.83 9.07 17.50; H137 13.41 9.61 15.86", "saddle 1": "As4 8.67 7.35 16.26; As6 8.66 9.83 16.27; In13 6.61 6.70 14.68; In14 10.60 6.59 14.62; In17 10.18 10.57 14.31; As27 10.86 4.30 13.22; As31 10.93 8.55 12.84; As32 15.17 9.51 13.07; Sb125 13.80 7.54 14.76; C126 12.37 5.98 16.22; H127 11.46 5.45 16.54; H128 13.10 5.20 16.00; H129 12.67 6.57 17.08; C130 15.39 7.04 16.14; H131 16.19 7.77 16.01; H132 15.03 7.08 17.17; H133 15.76 6.04 15.92; C134 13.06 9.23 15.90; H135 12.09 8.99 16.34; H136 13.77 9.45 16.70; H137 12.99 10.10 15.25", "saddle 2": "As4 8.78 7.56 16.34; As6 8.45 9.96 16.24; In13 6.73 6.74 14.61; In14 10.88 6.64 14.63; In17 10.26 10.59 14.39; As27 10.82 4.30 13.21; As31 10.89 8.58 12.83; As32 15.16 9.51 13.26; Sb125 11.57 9.15 16.76; C126 12.87 6.27 15.51; H127 13.54 7.10 15.31; H128 12.80 6.10 16.59; H129 13.27 5.37 15.05; C130 10.94 9.50 18.79; H131 11.19 10.53 19.05; H132 9.88 9.33 18.90; H133 11.51 8.82 19.43; C134 13.67 9.33 17.28; H135 13.82 10.27 17.81; H136 13.95 8.51 17.93; H137 14.28 9.32 16.38", "the path's end": "As4 9.52 8.02 16.76; As6 8.69 10.31 16.27; In13 6.17 6.51 14.30; In14 10.96 6.83 14.73; In17 10.47 10.74 14.42; As27 10.81 4.42 13.30; As31 10.92 8.68 12.85; As32 15.16 9.53 13.26; Sb125 11.76 9.42 17.04; C126 13.08 6.48 15.19; H127 13.62 7.43 15.26; H128 13.21 5.91 16.11; H129 13.50 5.90 14.36; C130 11.24 10.60 18.77; H131 12.16 11.07 19.13; H132 10.51 11.36 18.50; H133 10.83 9.94 19.53; C134 13.13 8.15 18.15; H135 13.51 8.74 18.98; H136 12.58 7.29 18.53; H137 13.95 7.82 17.52"}, "notes_on_the_results": {"doubts": ["At saddle 2 none of the step's own bonds is clearly forming or breaking: each is either well beyond a bond's length or little changed by the unstable mode, in which H136 moves most. So it's either a very loose saddle or that of another motion on the way, such as a group's turning. Values that rest on it are this path's, and a better path may lie lower."]}, "run_times": ["relaxations with the learned potential PET-MAD and D3(BJ) (124 atoms): 26 s on 8 vCPUs (AMD EPYC).", "search for the step's paths with the learned potential PET-MAD and D3(BJ), 2 runs (137 atoms): 7,260 to 7,471 s each on 16 vCPUs (AMD EPYC).", "r²SCAN+rVV10 relaxation in our DFT code, with the learned potential PET-MAD choosing the steps, 15 runs (124 to 137 atoms): 107 to 433 s each on 16 vCPUs (AMD EPYC, Intel Xeon).", "r²SCAN+rVV10 single point in our DFT code, with a search for lower electronic states, 27 runs (124 to 137 atoms): 218 to 2,017 s each on 16 vCPUs (AMD EPYC, AMD EPYC 9755, Intel Xeon, Intel Xeon 6975P-C).", "r²SCAN+rVV10 relaxation of a molecule in our DFT code, with the learned potential PET-MAD choosing the steps (13 atoms): 42 s on 8 vCPUs (AMD EPYC).", "r²SCAN+rVV10 single point of a molecule in our DFT code, with a search for lower electronic states (13 atoms): 45 s on 8 vCPUs (AMD EPYC).", "r²SCAN+rVV10 search for saddles and their ends in our DFT code, with the learned potential PET-MAD choosing the steps, 2 runs (137 atoms): 7,788 to 23,527 s each on 16 vCPUs (Intel Xeon).", "search for the lowest product with the learned potential PET-MAD and D3(BJ) (137 atoms): 456 s on 16 vCPUs (Intel Xeon).", "rev-vdW-DF2 single point in our DFT code, with a search for lower electronic states, 6 runs (124 to 137 atoms): 139 to 530 s each on 16 vCPUs (AMD EPYC, AMD EPYC 9755, Intel Xeon, Intel Xeon 6975P-C).", "RPBE single point in our DFT code, with a search for lower electronic states, 6 runs (124 to 137 atoms): 146 to 410 s each on 16 vCPUs (AMD EPYC, AMD EPYC 9755, Intel Xeon 6975P-C).", "HSE06-D3(BJ) single point in our DFT code, with a search for lower electronic states, 4 runs (137 atoms): 45 to 63 s each on one H100.", "rev-vdW-DF2 single point of a molecule in our DFT code, with a search for lower electronic states (13 atoms): 38 s on 8 vCPUs (Intel Xeon).", "RPBE single point of a molecule in our DFT code, with a search for lower electronic states (13 atoms): 15 s on 8 vCPUs (Intel Xeon).", "HSE06-D3(BJ) single point of a molecule in our DFT code, with a search for lower electronic states (13 atoms): 32 s on 8 vCPUs (Intel Xeon).", "HSE06-D3(BJ) single point in our DFT code, with a search for lower electronic states, 2 runs (124 atoms): 43 to 46 s each on one H200.", "rev-vdW-DF2 single points on 4 structures in our DFT code, with a search for lower electronic states, 2 runs (137 atoms): 904 to 3,076 s each on 16 vCPUs (Intel Xeon).", "RPBE single points on 4 structures in our DFT code, with a search for lower electronic states, 2 runs (137 atoms): 827 to 1,096 s each on 16 vCPUs (Intel Xeon).", "HSE06-D3(BJ) single points on 4 structures in our DFT code, with a search for lower electronic states, 2 runs (137 atoms): 182 to 204 s each on one H100.", "r²SCAN+rVV10 force constants by finite differences in our DFT code, 12 runs (124 to 137 atoms): 985 to 9,828 s each on 16 vCPUs (AMD EPYC, AMD EPYC 9755, Intel Xeon, Intel Xeon 6975P-C).", "r²SCAN+rVV10 force constants by finite differences in our DFT code (13 atoms): 447 s on 8 vCPUs (AMD EPYC 9755)."]}